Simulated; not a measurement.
{"formula": "Ti2TaRu", "space_group": "P4/mmm", "property": "plasma frequency and Fermi velocity", "method": {"name": "r²SCAN", "program": "The DFT code and BoltzTraP2 26.3.1", "known_error": "In our tests on 28 metals, its plasma frequencies missed the measured ones by 13% in the median and were mostly too high, most of all in the magnets Fe and FeSn, at 1.7 and 2.6 times the measured."}, "notes": ["BoltzTraP2 interpolated the bands from 720 irreducible k-points. The sums over the Fermi surface are at 300 K, without spin–orbit coupling. The plasma frequency is Drude's, unscreened. All electrons are taken to have one mean free path λ, which isn't calculated. Correlations that make electrons heavier are left out."], "values": {"plasma_frequency_eV": 5.06, "rms_fermi_velocity_1e5_m_per_s": 4.13, "resistivity_times_mean_free_path_1e-16_ohm_m2": 8.73, "lowest_plasma_frequency_eV": 3.46, "highest_plasma_frequency_eV": 5.69, "resistivity_times_mean_free_path_along_best_axis_1e-16_ohm_m2": 6.78, "resistivity_times_mean_free_path_along_worst_axis_1e-16_ohm_m2": 20.5}, "structure": {"cell": {"a": 3.068, "c": 6.77}, "sites": [["Ti", "2g", 0, 0, 0.2762], ["Ta", "1c", 0.5, 0.5, 0], ["Ru", "1d", 0.5, 0.5, 0.5]], "relaxed_in": "r²SCAN", "starting_structure": "a calculated one from the Alexandria database"}, "ground_state": {"method": "r²SCAN", "program": "dft", "energy_above_hull_meV_per_atom": 41, "magnetic_order": "none"}, "notes_on_the_results": {"notes": ["The plasma frequency is 5.69 eV in the ab plane and 3.46 along c, with a root mean square of 5.06. On their own k-mesh, these sums have 0.91 states per eV and atom at the Fermi level.", "The resistivity times λ is 6.78 × 10⁻¹⁶ Ω m² in the ab plane and 20.5 along c, with a harmonic mean of 8.73."]}, "run_times": {"this_property": ["r²SCAN single point with band energies, 5 runs (4 atoms, 648 k-points): from 8 s (bands at 126 k-points) to 14 s (bands at 720 k-points) on 4 vCPUs (AMD EPYC), summing to 57 s.", "BoltzTraP2, band interpolation and Boltzmann transport, 3 runs (4 atoms, 4 bands): from 5 s (126 irreducible k-points) to 7 s (720 irreducible k-points) on 4 vCPUs (AMD EPYC), summing to 18 s.", "Together these used 5.0 vCPU-minutes."]}}